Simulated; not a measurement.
{"formula": "CsCr3F9", "space_group": "P6/mmm", "property": "plasma frequency and Fermi velocity", "method": {"name": "r²SCAN+U (U = 1 eV on Cr)", "program": "The DFT code and BoltzTraP2 26.3.1", "known_error": "In our tests on 28 metals, its plasma frequencies missed the measured ones by 13% in the median and were mostly too high, most of all in the magnets Fe and FeSn, at 1.7 and 2.6 times the measured."}, "notes": ["BoltzTraP2 interpolated the bands from 240 irreducible k-points. The sums over the Fermi surface are at 300 K, without spin–orbit coupling. The plasma frequency is Drude's, unscreened. All electrons are taken to have one mean free path λ, which isn't calculated. Correlations that make electrons heavier are left out.", "These figures depend on the U, and this method can leave a real Mott insulator metallic.", "These are the figures of the magnetic order that is given, and can change much with that order.", "The remaining notes are on the crystal's structure and ground state.", "r²SCAN+U can choose the wrong magnetic order, or give one to a crystal that really has none."], "caution": "Some of these results are doubtful; see the notes after them.", "values": {"plasma_frequency_eV": 1.9, "rms_fermi_velocity_1e5_m_per_s": 4.45, "resistivity_times_mean_free_path_1e-16_ohm_m2": 61.0, "lowest_plasma_frequency_eV": 0.34, "highest_plasma_frequency_eV": 3.25, "resistivity_times_mean_free_path_along_best_axis_1e-16_ohm_m2": 20.8, "resistivity_times_mean_free_path_along_worst_axis_1e-16_ohm_m2": null, "spin_polarisation_of_current_percent": 100}, "structure": {"cell": {"a": 7.428, "c": 3.952}, "sites": [["Cs", "1a", 0, 0, 0], ["Cr", "3g", 0.5, 0, 0.5], ["F", "3f", 0.5, 0, 0], ["F", "6m", 0.2042, 0.4084, 0.5]], "relaxed_in": "r²SCAN+U (U = 1 eV on Cr)", "starting_structure": "a calculated one from the Alexandria database"}, "ground_state": {"method": "r²SCAN+U", "program": "dft", "energy_above_hull_meV_per_atom": 0, "magnetic_order": "ferromagnetic"}, "notes_on_the_results": {"notes": ["The plasma frequency is 0.34 eV in the ab plane and 3.25 along c, with a root mean square of 1.90.", "The resistivity times λ is 1900 × 10⁻¹⁶ Ω m² in the ab plane and 20.8 along c, with a harmonic mean of 61.0. A product of over 999 isn't given as a value, since it is only rough, and the k-mesh's noise can make it far too low.", "The mean plasma frequency is 1.90 eV for the majority spin and 0.00 eV for the minority spin, which add in squares. In these sums the two spins have 0.10 and 0.00 states per eV and atom. With one relaxation time, the current's spin polarisation is 100%, in favour of the majority spin.", "Its free electrons move almost only along one direction. Such a metal often opens a gap by a Peierls distortion, which needs a larger cell or less symmetry than the relaxation allows.", "The remaining notes are on the crystal's structure and ground state.", "The ground state's Fermi level lies about 0.7 eV above a gap of about 1.5 eV, with 1 electron between them for every 13 atoms.", "The crystal comes out as a metal with its U, which suits insulators: a U favours moments, and an order of charges or orbitals that would open a gap can be missed."]}, "run_times": {"this_property": ["r²SCAN+U single point with band energies, 5 runs (13 atoms, 624 k-points, spin-polarised): from 17 s (bands at 56 k-points) to 43 s (bands at 320 k-points) on 16 vCPUs (Intel Xeon), summing to 2.6 min.", "BoltzTraP2, band interpolation and Boltzmann transport, 3 runs (13 atoms, 3 bands): from 3 s (56 irreducible k-points) to 3 s (240 irreducible k-points) on 4 vCPUs (AMD EPYC), summing to 9 s.", "Together these used 42 vCPU-minutes."]}}